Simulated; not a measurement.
{"formula": "YAlTeO6", "space_group": "P-31c", "property": "band gap", "method": {"name": "HSE06, without phonons or spin–orbit coupling, but for the values that name the coupling", "program": "dft"}, "notes": ["HSE06's band edges were sought on its k-mesh, at points where the ground state's bands lie at or near their edges, and where its own levels pointed to a narrower gap. So a place that symmetry doesn't fix is usually taken from those bands, and is only rough.", "The change that spin–orbit coupling makes to the gap is from HSE06 made self-consistent with it.", "Coordinates of k are in the reciprocal axes of the conventional cell."], "values": {"band_gap_eV": 5.64, "gap_type": "indirect", "valence_top_at": "near k = (0.21, 0.17, 0.07)", "conduction_bottom_at": "Γ", "least_direct_gap_eV": 5.76, "least_direct_gap_at": "Γ", "band_gap_with_spin_orbit_eV": 5.64, "least_direct_gap_with_spin_orbit_eV": 5.76}, "structure": {"cell": {"a": 5.017, "c": 9.79}, "sites": [["Y", "2b", 0, 0, 0], ["Al", "2c", "1/3", "2/3", 0.25], ["Te", "2d", "2/3", "1/3", 0.25], ["O", "12i", 0.002, 0.3666, 0.1421]], "relaxed_in": "r²SCAN", "starting_structure": "a calculated one from the Alexandria database"}, "ground_state": {"method": "r²SCAN", "program": "dft", "energy_above_hull_meV_per_atom": 0, "band_gap_eV": 4.48, "band_gap_with_spin_orbit_eV": 4.49, "magnetic_order": "none"}, "notes_on_the_results": {"on_the_method": {"known_error": "In our tests on crystals other than halides to which it gave 4 to 6 eV, HSE06 missed 14 measured band gaps by 0.4 eV on average, nearly always too narrow, and 28 edges of absorption by as much, either way."}}, "run_times": {"this_property": ["HSE06 single point with band energies (18 atoms, 32 k-points, bands at 1 k-point): 26 s on 16 vCPUs (AMD EPYC).", "HSE06+SOC single point with band energies (18 atoms, 32 k-points, bands at 1 k-point): 2.4 min on 16 vCPUs (AMD EPYC).", "Together these used 45 vCPU-minutes."]}}